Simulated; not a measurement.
{"formula": "VF4", "space_group": "I4/mmm", "property": "orbital make-up of the electronic states", "method": {"name": "r²SCAN+U+rVV10 (U = 1 eV on V), with Löwdin's projections of the states", "program": "our DFT code", "known_error": "In our tests on eleven compounds of Cr to Ni, VASP's U, which acts on other orbitals than our DFT code's, gave the d states 1 to 9 points more of the valence edge, in one made the lowest empty state another band's, and moved the d states' centre up by up to 0.4 eV and the anion's p down by up to 0.6 in the five where those were compared, while another choice of orbitals often changes a share by 10 to 60% of itself."}, "notes": ["Our DFT code projects the states on free atoms' orbitals, made orthogonal by Löwdin's method, and our own script averages over energy, so counts and shares are approximate.", "A shell's centre is the mean energy of the middle 80% of its filled states, over all its element's atoms, and its marks are the means around their 10% and 90% points. Its count includes its share of the bonds, so a formally empty shell has one too.", "What a shell has below the lowest energy that is counted, as in the 2s bands of N, O and F, is left out, so its count can be short.", "Energies are from the valence-band top, and states are counted down to −12 eV. A shell may have gaps between its marks, so its centre is a mean and needn't be a level. Weight in a distant band can pull a mark far out, and the centre too.", "The U lowers the filled states of the shell that it acts on and raises the empty ones, so these figures depend on its size.", "The shares of the highest filled and the lowest empty state are means over any states that are degenerate with them. Those within 0.3 eV can differ, since a flatter band nearby can outweigh that state.", "The rest of the states lies in shells that aren't named, such as most elements' outer s, or in no orbital, as between the atoms. Most metals' empty p shells aren't projected on, so their neighbours' counts and shares take in part of that weight.", "The remaining notes are on the crystal's structure and ground state.", "In our tests on five chlorides and bromides, the gap in r²SCAN with a U was up to 1.5 eV too narrow. We have tested no fluoride, whose gap may be several eV too narrow.", "r²SCAN+U+rVV10 can choose the wrong magnetic order, or give one to a crystal that really has none.", "A U can give moments to a compound with one d electron that really has none, as it does the metal SrVO₃, and VO₂, whose ions really pair."], "caution": "The crystal's structure or ground state is in some doubt; see the notes after the results.", "values": {"filled_shells": {"V 3d": {"electrons_per_atom": 2.7, "centre_eV": -3.82, "lower_mark_eV": -6.2, "upper_mark_eV": -0.2}, "F 2p": {"electrons_per_atom": 5.5, "centre_eV": -3.88, "lower_mark_eV": -5.8, "upper_mark_eV": -2.5}}, "shares_within_0.3_eV_of_the_valence_band_top_percent": {"V 3d": 73, "F 2p": 25, "the rest": 2}, "shares_within_0.3_eV_of_the_conduction_band_bottom_percent": {"V 3d": 76, "F 2p": 22, "the rest": 2}, "shares_of_the_highest_filled_state_percent": {"V 3d": 70, "F 2p": 29, "the rest": 1}, "shares_of_the_lowest_empty_state_percent": {"V 3d": 76, "F 2p": 21, "the rest": 3}}, "structure": {"cell": {"a": 3.835, "c": 7.966}, "sites": [["V", "2a", 0, 0, 0], ["F", "4c", 0, 0.5, 0], ["F", "4e", 0, 0, 0.2174]], "relaxed_in": "r²SCAN+U+rVV10 (U = 1 eV on V)", "starting_structure": "a calculated one from the Open Quantum Materials Database"}, "ground_state": {"method": "r²SCAN+U+rVV10", "program": "our DFT code", "energy_above_hull_meV_per_atom": 0, "magnetic_order": "antiferromagnetic"}, "notes_on_the_results": {"notes": ["The remaining notes are on the crystal's structure and ground state.", "The electrons with a U may settle in several states, and this is the lowest that a search found in this cell."]}, "run_times": {"this_property": ["Our DFT code, r²SCAN+U+rVV10 single point with density of states (10 atoms, 180 k-points, 1,690-point k-mesh for the density of states, spin-polarised): 24 s on 16 vCPUs (AMD EPYC)."]}}